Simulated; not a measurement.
{"formula": "Gd5Si3", "space_group": "P6_3/mcm", "property": "relaxed structure and ground state", "method": {"name": "vdW-DF3-opt2", "program": "VASP 6.6.1", "in_general": "The crystal is relaxed with density functional theory in VASP, a plane-wave PAW code, using vdW-DF3-opt2, a nonlocal van der Waals functional, with spin. DFT starts from a learned potential's guess (PET-MAD or PET-OMat) where that lies near the starting structure, and from the starting structure too where the guess goes far. A few collinear magnetic orders are tried wherever a moment survives, and the relaxation keeps the starting symmetry unless such an order lowers it. All this is at 0 K, for perfectly ordered crystals, without zero-point energy, spin–orbit coupling or a Hubbard U. VASP gives the energies, forces and stresses, and our own optimiser moves the atoms and the cell, with the stress corrected for the finite cutoff."}, "structure": {"cell": {"a": 8.523, "c": 6.349}, "sites": [["Gd", "4d", "1/3", "2/3", 0], ["Gd", "6g", 0.2518, 0, 0.25], ["Si", "6g", 0.6094, 0, 0.25]], "relaxed_in": "vdW-DF3-opt2", "starting_structure": "a measured one from the Crystallography Open Database", "before_relaxation": {"space_group": "P6_3/mcm", "cell": {"a": 8.513, "c": 6.421}, "sites": [["Gd", "4d", "1/3", "2/3", 0], ["Gd", "6g", 0.2424, 0, 0.25], ["Si", "6g", 0.6044, 0, 0.25]]}}, "values": {"volume_Å3_per_atom": 24.96, "density_g_per_cm3": 7.24, "formation_energy_eV_per_atom": -0.678, "band_gap_eV": 0.0, "magnetic_order": "ferromagnetic", "net_spin_moment_μB_per_formula_unit": 36.89, "largest_atomic_spin_moment_μB": 7.11}, "measured": ["Measured at an unlisted temperature: a = 8.513 Å and c = 6.421 Å (Journal of Solid State Chemistry 177, 415, 2004; COD 1533596). The relaxed volume is 0.9% smaller. In the measured cell, the relaxed fractional coordinates put every atom within 0.08 Å of its measured place."], "notes_on_the_results": {"notes": ["Relaxed Gd₅Si₃: space group P6_3/mcm, 16 atoms in the primitive cell, 24.96 Å³ per atom, 7.24 g/cm³", "Neighbours: Gd1 has 6 Si at 3.07 Å and 8 Gd (2 at 3.17 and 6 at 3.61 Å). Gd2 has 5 Si (2 at 2.92, 1 at 3.05 and 2 at 3.39 Å) and 6 Gd (4 at 3.61 and 2 at 3.72 Å). Si has 9 Gd at 2.92 to 3.39 Å. The shortest Si–Si distance is 3.68 Å.", "Formation energy: −0.678 eV per atom, from hcp Gd (space group P6_3/mmc, antiferromagnetic in vdW-DF3-opt2, unlike the real metal) and Si (space group Fd-3m).", "Magnetism: ferromagnetic, with a net moment of 36.89 μB per formula unit (μ₀M = 2.153 T). The moments within atomic spheres, whose radii are about 0.4 of each atom's shortest bond and so grow with it, are Gd1 7.11, Gd2 7.08, Si −0.06 μB.", "This is the lowest state found from 11 collinear starts. On the structure relaxed from parallel spins, rougher runs with fewer k-points give the states these energies in meV per Gd, by the share of pairs that are opposed: parallel, 0; half of Gd1–Gd1 at 3.17 Å, 1/4 of Gd1–Gd2 at 3.61 Å and 2/3 of Gd2–Gd2 at 3.72 Å, +19.4; all of Gd1–Gd1 at 3.17 Å, half of Gd1–Gd2 at 3.61 Å and none of Gd2–Gd2 at 3.72 Å, +22. With the full k-points, the best other state lies 19.3 meV per Gd higher. The list leaves out further states, from +23 up.", "Band gap (vdW-DF3-opt2): none, so it is a metal. The density of states at the Fermi level, averaged over about 0.1 eV, is 0.81 per eV per atom. Its spin polarisation is 7%, in favour of the majority spin."]}, "run_times": {"this_calculation": ["VASP, vdW-DF3-opt2 single point, 16 runs (spin-polarised): from 3.5 min (16 atoms, 3×3×3 k-mesh, light settings) to 4.2 h (32 atoms, 144 k-points) on 32 vCPUs, summing to 8.8 h.", "The learned potential PET-OMat, finite-difference Hessian to precondition DFT's relaxation, 2 runs: 9 s (16 atoms) and 14 s (32 atoms) on 4 vCPUs.", "VASP, vdW-DF3-opt2 relaxation (16 atoms, 80 k-points, spin-polarised, 3 steps): 21 min on 32 vCPUs (AMD EPYC).", "VASP, vdW-DF3-opt2 relaxation, unfinished (32 atoms, 24 k-points, spin-polarised): 10 h on 32 vCPUs (AMD EPYC).", "VASP, vdW-DF3-opt2 single point with band energies (16 atoms, 288 k-points, bands at 64 k-points, spin-polarised): 22 min on 32 vCPUs (AMD EPYC).", "Together these used 626 vCPU-hours."]}}